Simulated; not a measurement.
{"formula": "LaMoO4", "space_group": "I4_1/a", "property": "electronic permittivity and Born charges", "method": {"name": "HSE06 perturbation theory, with the ions held, on the structure from r²SCAN+U (U = 2.7 eV on Mo), in its magnetic order", "program": "dft", "known_error": "In our tests of HSE06 on 15 magnetic insulators, beside four in which it gave no value or didn't finish, the electronic permittivity was typically 6% from the measured one, and no crystal's mean error was much over 10%, except in two compounds of Eu, whose values were 20 and 51% too high, but no tested crystal had a moment on a 4d or 5d metal."}, "notes": ["The indices and the reflectance, at normal incidence, hold well below the gap and above the vibrations, and the polarisability is by Clausius and Mossotti's relation. A single permittivity is a mean over directions, and the single index and the reflectance follow from the mean electronic permittivity. The principal indices are listed lowest first, and the birefringence is their spread.", "Tensors have x along a and y in the plane of a and b, and a Born tensor is that of the atom at its site's listed position, with a row for each direction of the field.", "The structure's stability wasn't tested in HSE06.", "The remaining notes are on the crystal's structure and ground state.", "The gap in r²SCAN+U may be too narrow, but a U on Mo or W can also open a gap in a crystal that is really a metal.", "r²SCAN+U can choose the wrong magnetic order, or give one to a crystal that really has none.", "A U can give moments to a compound with one d electron that really has none, as it does the metal SrVO₃, and VO₂, whose ions really pair."], "caution": "Some of these results are doubtful; see the notes after them.", "structure": {"origin_choice": 2, "cell": {"a": 5.411, "c": 11.665}, "sites": [["La", "4a", 0, 0.25, 0.125], ["Mo", "4b", 0, 0.25, 0.625], ["O", "16f", 0.1552, 0.0019, 0.2963]], "relaxed_in": "r²SCAN+U (U = 2.7 eV on Mo)", "starting_structure": "a calculated one from the Alexandria database"}, "values": {"electronic_permittivity": 4.44, "refractive_index": 2.11, "principal_refractive_indices": [2.088, 2.115, 2.115], "birefringence": 0.028, "reflectance_below_the_gap": 0.127, "electronic_polarisability_Å3_per_formula_unit": 10.9, "electronic_permittivity_tensor": [[4.47, 0, 0], [0, 4.47, 0], [0, 0, 4.36]], "born_charges_e": [{"site": "La", "mean": 4.65, "tensor": [[4.81, 0.18, 0], [-0.18, 4.81, 0], [0, 0, 4.33]]}, {"site": "Mo", "mean": 5.0, "tensor": [[4.96, -0.15, 0], [0.15, 4.96, 0], [0, 0, 5.08]]}, {"site": "O", "mean": -2.41, "tensor": [[-2.1, -1.04, 0.33], [-1.02, -2.79, 0.87], [0.45, 1.12, -2.35]]}]}, "ground_state": {"method": "r²SCAN+U", "program": "dft", "energy_above_hull_meV_per_atom": 24, "magnetic_order": "ferromagnetic", "kind_of_order_is_decided_in_this_method": false}, "notes_on_the_results": {"notes": ["Where the gap without exact exchange is narrow or closed, as it is here, HSE06's electronic permittivity can be far off.", "The remaining notes are on the crystal's structure and ground state.", "Another structure of this formula, one from Alexandria in space group C2/c, lies 14 meV per atom below the crystal.", "The magnetic order is undecided, since the lowest states are too close to rank with confidence.", "The gap depends on the order: in r²SCAN+U and on the same k-points, another state, with opposed spins and no net moment, has a gap that is 0.09 eV wider."]}, "run_times": {"this_property": ["HSE06 single point (12 atoms, 4×4×4 k-mesh, spin-polarised): 88 s on 16 vCPUs (AMD EPYC).", "HSE06 DFPT permittivity and Born charges with their ground state (12 atoms, 4×4×4 k-mesh, further k-points of its own for the field's response, spin-polarised): 2.7 min on 32 vCPUs (AMD EPYC).", "Together these used 1.8 vCPU-hours."]}}